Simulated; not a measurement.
{"formula": "TaRh3", "space_group": "Pm-3m", "property": "relaxed structure and formation energy", "method": {"name": "r²SCAN", "program": "dft", "known_error": "On alloys and other crystals with few anions or none in our tests, it missed measured formation enthalpies by 0.05 eV per atom and volumes by 1.5% on average."}, "notes": ["A learned potential took the relaxation's first steps, and DFT finished it. No distortion of lower symmetry was looked for, except any that an order of spins or orbitals brings, so the crystal may be unstable against one.", "The values with spin–orbit coupling rest on a further run, with no atom moved. All the others leave it out.", "The hull is built from a list of measured and predicted phases of these elements, in the same method. Most of those were relaxed by a learned potential and then loosely by DFT, which in a few left the potential's cell as it was.", "In our tests the cohesive energies of 22 transition metals missed by 0.4 eV per atom on average, and a compound carries its elements' errors in proportion.", "The states at the Fermi level are averaged over about 0.1 eV.", "The formation energy is relative to bcc Ta and fcc Rh."], "caution": "Some of these results are doubtful; see the notes after them.", "values": {"formation_energy_eV_per_atom": -0.649, "energy_above_hull_meV_per_atom": 0, "cohesive_energy_eV_per_atom": 6.72, "band_gap_eV": 0.0, "states_at_fermi_level_per_eV_per_atom": 0.47, "unenhanced_sommerfeld_coefficient_mJ_per_K2_per_mol_of_atoms": 1.1, "density_g_per_cm3": 14.1, "volume_Å3_per_atom": 14.42, "magnetic_order": "none", "formation_energy_with_spin_orbit_eV_per_atom": -0.649, "band_gap_with_spin_orbit_eV": 0.0, "states_at_fermi_level_with_spin_orbit_per_eV_per_atom": 0.47, "dimensions_of_bonding": 3, "is_polar": false, "nearest_neighbours_Å": {"Ta–Rh": 2.73}, "neighbours": {"Ta": "12 Rh at 2.73 Å [cuboctahedron]", "Rh": "4 Ta at 2.73 Å and 8 Rh at 2.73 Å [cuboctahedron]"}, "shortest_distances_of_other_pairs_Å": {"Ta–Ta": 3.86}, "lowest_mixture_of_other_formulas": [{"formula": "Ta3Rh7", "space_group": "C2/m", "share_of_atoms": 0.625, "formation_energy_eV_per_atom": -0.62, "structure_is_from": "Alexandria"}, {"formula": "TaRh5", "space_group": "Cmmm", "share_of_atoms": 0.375, "formation_energy_eV_per_atom": -0.42, "structure_is_from": "Alexandria"}], "energy_above_that_mixture_meV_per_atom": -104}, "measured": ["Measured at an unlisted temperature: a = 3.860 Å (Transactions of the American Institute of Mining, Metallurgical and Petroleum Engineers 215, 976, 1959; COD 1537859). The relaxed volume is 0.3% larger.", "Measured: volume 14.38 Å³/atom (diffraction)."], "structure": {"cell": {"a": 3.864}, "sites": [["Ta", "1a", 0, 0, 0], ["Rh", "3c", 0, 0.5, 0.5]], "relaxed_in": "r²SCAN", "before_relaxation": {"source": "a measured one from the Crystallography Open Database", "space_group": "Pm-3m", "cell": {"a": 3.86}, "sites": [["Ta", "1a", 0, 0, 0], ["Rh", "3c", 0, 0.5, 0.5]]}}, "notes_on_the_results": {"notes": ["Another structure of this formula, one built by analogy with a form of NbRh₃, in space group P6_3/mmc, lies 1 meV per atom above the crystal, which counts as a tie, and has nearly the same volume.", "The relaxed crystal is itself among the listed phases, one from the Materials Project, and the Materials Project or the COD lists a sample in its space group.", "No lower state came from starting with parallel spins."]}, "run_times": {"relaxation_and_ground_state": ["r²SCAN single point, 4 runs (4 atoms): from 2 s (9×9×9 k-mesh, light settings) to 24 s (9×9×9 k-mesh, spin-polarised, light settings) on 4 vCPUs, summing to 33 s.", "r²SCAN relaxation, 2 runs (4 atoms, 4 steps): 6 s (686 k-points) and 14 s (3,456 k-points) on 4 vCPUs (AMD EPYC).", "r²SCAN single point with band energies (4 atoms, 686 k-points, bands at 140 k-points): 4 s on 4 vCPUs (AMD EPYC).", "r²SCAN single point with density of states (4 atoms, 2,916 k-points): 15 s on 4 vCPUs (Intel Xeon).", "r²SCAN+SOC single point with density of states (4 atoms, 2,916 k-points): 12 s on 16 vCPUs (AMD EPYC).", "Together these used 8.0 vCPU-minutes."]}}